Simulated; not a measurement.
{"subject": "Diffusion of one Ni adatom at an A step (with a square microfacet) of Al(111)", "series": ["Adatoms at an A step (with a square microfacet) of Al(111), in which the adatom changes", "Ni adatoms at an A step (with a square microfacet) of metals' close-packed faces, in which the substrate's metal changes"], "substrate": "The cell has Al₈₀ and one adatom, in 11.28 × 11.63 Å at 90°, and is 24.7 Å high. It was cut from the fcc crystal (a = 3.990 Å in r²SCAN+rVV10), with close-packed rows along x, and its lowest 40 atoms are held. The slab is the vicinal (3 2 2) face, whose straight steps have no kinks and lie only four or five rows apart. The clean slab was relaxed in each semilocal method, also from one random shake, which found nothing lower by over 0.02 eV. No other reconstruction was tried, whatever the real face does.", "method": {"r²SCAN+rVV10": "Plane-wave PAW in the DFT code, with a cutoff of 510 eV (the middle of a smooth one), 3 × 3 k-points centred on Γ, Gaussian smearing of 0.15 eV extrapolated to zero, and a dipole correction. Sites and saddles were run without spin, unless a test of each found a lower magnetic state. Each site and saddle is converged to 0.03 eV/Å on DFT's own forces, and each saddle's DFT curvature along its path is negative or nearly zero, unless a doubt says otherwise. Forces had an SCF tolerance of 1e-6 eV an atom, which is looser than the default. Each energy had the default, and the program's search for lower electronic states.", "PBEsol": "Converged in the same way at its own lattice constant (+0.6%), with a cutoff of 420 eV. Its points began at r²SCAN+rVV10's, and it had no search of its own for other sites or paths.", "RPBE": "Converged in the same way at its own lattice constant (+1.9%), with a cutoff of 420 eV. Its points began at r²SCAN+rVV10's, and it had no search of its own for other sites or paths.", "search": "The learned potential PET-OMat-S v1.0.0 and then PET-MAD-S v1.6.0, corrected to this case's 52 r²SCAN+rVV10 points, proposed the structures. From 19 unlike places it found 8 sites and traced 9 paths between sites, and 1 exchange with one surface atom, of which DFT followed the lowest if it came within about 0.6 eV of the hops. Every energy here is DFT's, but which sites a saddle joins, and the stability of each point in other directions, rest on that corrected potential.", "left_out": "The energies have no zero-point or thermal part, and no spin–orbit coupling. The cell is neutral, and the surface has no defects but those named."}, "known_errors": ["Against 5 measured barriers along steps, r²SCAN+rVV10's median error is 35% (0.27 eV), and against 10 measured Ehrlich–Schwoebel barriers it is 0.15 eV (120% of their mean size), with 0.68 eV the worst. PBEsol's are 39% and 136%, and RPBE's 30% and 98%. Always guessing the median measured value would err by 18% and 0.05 eV (44%), so both miss our marks. It was noticed afterwards that one measured descent probably counts from a trap at the step's brink. Counted so, r²SCAN+rVV10's median error falls to 0.10 eV (85%), which still misses. Real steps have kinks, at which descent can be easier. On flat faces, mostly of metals, r²SCAN+rVV10's barriers have a median error of 26% against 87 measurements, which misses our mark of 20%.", "Against 26 measured adsorption energies of metal atoms, nearly all on metals, r²SCAN+rVV10's median error is 26% (0.53 eV; always guessing the measured median gives 15%), and it binds too strongly in 21. That misses our mark of 10%.", "A harder search from other starts, begun on another potential, was made for 7 random cases of this sort (1 slower one had not ended, and may do worse). It changed none of 27 barriers by over 0.03 eV, and 1 more had a value in only one of the searches. Rearranged structures are only met by chance, and it met one over 0.1 eV below the usual search's lowest in none of those cases.", "In 4 random cases at steps, one more layer with a finer k-mesh and more vacuum changed barriers by a mean of 0.02 eV (4% of their mean size) and at most 0.05 eV, and adsorption energies by a mean of 0.01 eV (1% or less of their mean size) and at most 0.01 eV. It changed one case's Ehrlich–Schwoebel barriers by more, from +0.09 to -0.06 eV by a hop, and from -0.07 to -0.16 by exchange. Wider terraces weren't tried. "], "meanings": "An adsorption energy is from the clean slab and the free atom, and is negative where the atom binds. The terrace's hop runs along the step, between the first and second rows behind the edge's own. A barrier for descending counts from the lowest site at the brink, or from the terrace's if the brink has none. An Ehrlich–Schwoebel barrier is the descent's saddle less that of the terrace's hop. In an exchange the adatom takes the place of an atom of the edge, and pushes it out to the step's foot. Exchange on the terrace and along the foot isn't covered, though on some (100) faces it is the terrace's easier move.", "doubts": ["Some of these results are doubtful; see the notes after them."], "energies_eV": {"barrier for hopping on the terrace": {"r²SCAN+rVV10": 0.093, "PBEsol": 0.125, "RPBE": 0.09}, "barrier for hopping along the step's foot": {"r²SCAN+rVV10": 0.849, "PBEsol": 0.821, "RPBE": 0.716}, "energy at the step's foot, from the terrace": {"r²SCAN+rVV10": -1.268, "PBEsol": -1.212, "RPBE": -1.015}, "adsorption energy at the step's foot": {"r²SCAN+rVV10": -5.15, "PBEsol": -5.899, "RPBE": -4.661}, "adsorption energy in the rearranged structure": {"r²SCAN+rVV10": -5.297}}, "agreement_between_methods": ["The barrier for hopping along the step's foot spans 0.133 eV among these 3 methods, or 17% of their mean size.", "The adsorption energy at the step's foot spans 1.238 eV among these 3 methods, or 24% of their mean size.", "Of descent by a hop and descent by exchange, the two lie within 0.02 eV in r²SCAN+rVV10, PBEsol and RPBE.", "They agree on the sign of each energy that more than one of them gives."], "sites_and_saddles_in_r²SCAN+rVV10": {"terrace site": {"nearest_neighbours_A": "2 Al at 2.22, 1 Al at 2.45, 1 Al at 2.50", "distance_beyond_the_edge's_row_A": -3.51, "height_over_the_edge's_row_A": 1.3, "most_displaced_atom_of_the_slab": "Al, by 0.39 Å", "adatom's_Hirshfeld_moment_muB": 0.0, "change_in_the_work_function_eV": 0.0, "atoms_around_the_adatom_A": "Ni 0.00 0.00 0.00; Al 0.84 1.25 -1.64; Al -0.95 -1.69 -1.08; Al 1.89 -1.28 -0.90; Al -1.95 0.93 -1.27; Al 0.64 -1.04 -3.46; Al 0.61 -3.86 -0.58; Al -0.73 3.42 -2.03; Al 3.59 1.06 -1.56; Al -3.66 -1.45 -1.07"}, "saddle on the terrace": {"energy_over_the_terrace_site_eV": 0.093, "nearest_neighbours_A": "2 Al at 2.24, 1 Al at 2.29", "distance_beyond_the_edge's_row_A": -3.24, "height_over_the_edge's_row_A": 1.4, "most_displaced_atom_of_the_slab": "Al, by 0.20 Å", "adatom's_Hirshfeld_moment_muB": 0.0, "change_in_the_work_function_eV": -0.04, "adatom's_rough_share_of_the_motion_along_the_path": 0.42, "atoms_around_the_adatom_A": "Ni 0.00 0.00 0.00; Al -1.37 -1.26 -1.25; Al 0.23 1.41 -1.73; Al 1.63 -1.13 -1.16; Al -2.59 1.25 -1.59; Al 0.16 -3.50 -0.71; Al 3.05 1.29 -1.68; Al 0.18 -0.80 -3.64"}, "saddle of the descent by a hop": {"nearest_neighbours_A": "2 Al at 2.25, 1 Al at 2.33", "distance_beyond_the_edge's_row_A": -1.9, "height_over_the_edge's_row_A": 1.47, "most_displaced_atom_of_the_slab": "Al, by 0.17 Å", "adatom's_Hirshfeld_moment_muB": 0.0, "change_in_the_work_function_eV": -0.09, "adatom's_rough_share_of_the_motion_along_the_path": 0.59, "atoms_around_the_adatom_A": "Ni 0.00 0.00 0.00; Al -1.57 0.20 -1.60; Al 1.58 0.20 -1.59; Al 0.00 -2.10 -1.00; Al 0.00 2.50 -1.90; Al -2.88 -2.18 -1.07; Al 2.88 -2.18 -1.07; Al 0.00 0.51 -3.96; Al 1.41 -1.88 -3.47; Al -1.42 -1.88 -3.47"}, "site at the step's foot": {"energy_over_the_terrace_site_eV": -1.268, "nearest_neighbours_A": "2 Al at 2.26, 2 Al at 2.36, 1 Al at 2.63, 1 Al at 2.68", "distance_beyond_the_edge's_row_A": 1.63, "height_over_the_edge's_row_A": -0.77, "most_displaced_atom_of_the_slab": "Al, by 0.37 Å", "adatom's_Hirshfeld_moment_muB": 0.0, "change_in_the_work_function_eV": 0.04, "atoms_around_the_adatom_A": "Ni 0.00 0.00 0.00; Al 1.65 -0.42 -1.49; Al -1.65 -0.42 -1.49; Al -1.49 1.75 0.50; Al 1.50 1.76 0.50; Al 0.00 -2.53 -0.72; Al 0.00 1.90 -1.89; Al 0.00 -0.05 -3.92; Al 2.86 2.05 -2.00; Al -2.86 2.05 -2.00; Al 0.00 4.11 -0.04; Al -2.86 -2.82 -0.98; Al 2.86 -2.82 -0.98"}, "saddle along the step's foot": {"energy_over_the_terrace_site_eV": -0.419, "nearest_neighbours_A": "1 Al at 2.19, 2 Al at 2.39, 1 Al at 2.54", "distance_beyond_the_edge's_row_A": 2.83, "height_over_the_edge's_row_A": -0.76, "most_displaced_atom_of_the_slab": "Al, by 0.44 Å", "adatom's_Hirshfeld_moment_muB": 0.0, "change_in_the_work_function_eV": 0.02, "adatom's_rough_share_of_the_motion_along_the_path": 0.58, "atoms_around_the_adatom_A": "Ni 0.00 0.00 0.00; Al 0.00 0.83 -2.03; Al 1.40 -1.62 -1.05; Al -1.40 -1.62 -1.05; Al 0.00 2.54 0.10; Al 2.78 0.75 -1.54; Al -2.79 0.75 -1.54; Al 0.00 -1.31 -3.70; Al 2.85 2.88 0.19; Al -2.86 2.89 0.19; Al 0.00 -4.08 -0.72; Al 1.43 3.19 -2.27; Al -1.43 3.19 -2.27"}, "rearranged structure": {"energy_over_the_terrace_site_eV": -1.415, "nearest_neighbours_A": "1 Al at 2.40, 1 Al at 2.44, 1 Al at 2.54, 1 Al at 2.55, 1 Al at 2.56, 1 Al at 2.58, 1 Al at 2.64, 1 Al at 2.83", "distance_beyond_the_edge's_row_A": -0.21, "height_over_the_edge's_row_A": -0.49, "most_displaced_atom_of_the_slab": "Al, by 2.35 Å, with its neighbours 1 Ni at 2.56, 1 Al at 2.58, 1 Al at 2.61, 1 Al at 2.76, 1 Al at 2.81 Å", "adatom's_Hirshfeld_moment_muB": 0.0, "change_in_the_work_function_eV": -0.01, "atoms_around_the_adatom_A": "Ni 0.00 0.00 0.00; Al 1.41 0.13 -1.93; Al -1.42 0.18 -1.98; Al -1.36 2.15 0.01; Al 1.37 2.15 0.00; Al 1.16 -2.12 0.82; Al -0.19 -2.18 -1.38; Al -2.59 -0.24 0.44; Al 2.79 -0.11 0.49; Al 0.00 2.56 -2.42; Al 2.86 -2.28 -1.34; Al -2.92 -2.33 -1.31"}}, "clean_surface": {"work_function_eV": {"r²SCAN+rVV10": 4.23, "PBEsol": 4.17, "RPBE": 4.04}}, "free_atom": {"moment_muB": {"r²SCAN+rVV10": 2.0, "PBEsol": 2.0, "RPBE": 2.0}}, "notes_on_the_results": {"doubts": ["The search met a structure in which the atom has gone beneath the surface, or displaced or reacted with its atoms, and which is 0.15 eV lower in r²SCAN+rVV10. So any barriers are those of a metastable adatom. In r²SCAN+rVV10 that structure is the exchange's end.", "In r²SCAN+rVV10 a path between sites leads down into a rearranged structure, on the corrected potential. It wasn't counted as a hop, so the atom may well sink or react before it hops, and no rates are given."]}, "run_times": ["r²SCAN+rVV10 relaxation of a bulk metal in the DFT code (1 atoms): 7 s on 8 vCPUs (AMD EPYC).", "r²SCAN+rVV10 relaxation of a clean slab (80 atoms): 116 s on 16 vCPUs (AMD EPYC).", "search for sites and paths on the learned potential PET-OMat-S v1.0.0 (81 atoms): 256 s on 8 vCPUs (Intel Xeon).", "r²SCAN+rVV10 single points that steer the search in the DFT code, 11 runs (81 atoms): 35 to 447 s each on 16 vCPUs (AMD EPYC, Intel Xeon).", "search for sites and paths on the learned potential PET-MAD-S v1.6.0, corrected to the DFT points so far, 7 runs (81 atoms): 471 to 1,488 s each on 8 vCPUs (AMD EPYC, Intel Xeon).", "r²SCAN+rVV10 points that settle a minimum, and its search for lower states, in the DFT code, 6 runs (81 atoms): 188 to 468 s each on 16 vCPUs (AMD EPYC, Intel Xeon).", "r²SCAN+rVV10 points that settle a saddle, and its search for lower states, in the DFT code, 7 runs (81 atoms): 62 to 1,165 s each on 16 vCPUs (AMD EPYC, Intel Xeon).", "r²SCAN+rVV10 single point of a clean slab, with the search for lower states, in the DFT code (80 atoms): 207 s on 16 vCPUs (AMD EPYC).", "r²SCAN+rVV10 states of a free atom in the DFT code (1 atoms): 150 s on 8 vCPUs (AMD EPYC).", "r²SCAN+rVV10 single points for the adatom's vibrations in the DFT code, 5 runs (81 atoms): 114 to 257 s each on 16 vCPUs (AMD EPYC, Intel Xeon).", "PBEsol relaxation of a bulk metal in the DFT code (1 atoms): 5 s on 8 vCPUs (AMD EPYC).", "PBEsol relaxation of a clean slab, 2 runs (80 atoms): 12 to 68 s each on 16 vCPUs (AMD EPYC).", "PBEsol single point of a clean slab, with the search for lower states, in the DFT code (80 atoms): 74 s on 16 vCPUs (AMD EPYC).", "PBEsol states of a free atom in the DFT code (1 atoms): 58 s on 8 vCPUs (AMD EPYC).", "PBEsol points that settle a minimum, and its search for lower states, in the DFT code, 2 runs (81 atoms): 92 to 118 s each on 16 vCPUs (AMD EPYC, Intel Xeon).", "PBEsol points that settle a saddle, and its search for lower states, in the DFT code, 4 runs (81 atoms): 125 to 221 s each on 16 vCPUs (AMD EPYC, Intel Xeon).", "RPBE relaxation of a bulk metal in the DFT code (1 atoms): 6 s on 8 vCPUs (AMD EPYC).", "RPBE relaxation of a clean slab, 2 runs (80 atoms): 13 to 66 s each on 16 vCPUs (AMD EPYC).", "RPBE single point of a clean slab, with the search for lower states, in the DFT code (80 atoms): 107 s on 16 vCPUs (AMD EPYC).", "RPBE states of a free atom in the DFT code (1 atoms): 18 s on 8 vCPUs (AMD EPYC).", "RPBE points that settle a minimum, and its search for lower states, in the DFT code, 2 runs (81 atoms): 88 to 102 s each on 16 vCPUs (AMD EPYC).", "RPBE points that settle a saddle, and its search for lower states, in the DFT code, 4 runs (81 atoms): 125 to 538 s each on 16 vCPUs (Intel Xeon)."]}